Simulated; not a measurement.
{"material": "amorphous Nb₂Zr₂O₉ on GaN", "family": "amorphous insulators on GaN and silicon carbide", "design": {"channel": "GaN", "host": "Zr", "guest": "Nb", "share": 0.5, "nitrogen": 0}, "what": "one periodic stack of amorphous Nb₂Zr₂O₉ and GaN(0001), with two interfaces", "formula": "Ga120Nb16Zr16H18N120O81", "method": "Quenched from the melt with the learned potential PET-MAD, and partly relaxed in r²SCAN with the channel's inner planes held. The barriers use this stack's line-up, HSE06 edges for the channel, and dielectric-dependent PBE0 edges for the vibrating glass. The channel is two mirrored halves, whose backs are capped with hydrogen and face each other across a gap.", "check_against_measurements": {"summary": "Barriers for holes were compared with 18 photoemission values from three groups, mostly of simple oxides on GaN. A change of insulator within one group's values was 0.63 eV off, against 1.03 eV for predicting no change, but among the metal oxides alone it was hardly better than predicting no change. Barriers for electrons failed the same check (1.6 eV off, no better than no change), and oxynitrides, the interface's own dipole and the other properties are unchecked.", "properties": {"barrier for holes": {"bar": "missed, with an error in a change of 0.63 eV, where 0.5 was allowed and predicting no change gives 1.03", "least_change_taken_as_resolved": "0.65 eV"}}, "failed": {"barrier for electrons": "an error in a change of 1.63 eV, against a bar of 0.50 and 1.60 for predicting no change"}}, "known_limit": "Against 12 measured cases on GaN and SiC, ten of this method's conduction edges were within about 0.8 eV, as often high as low. MgO's was about 3 eV too low, and that of an oxide of Al and Ti 1.5 eV too high. So a change in the barrier for electrons between insulators was no better than predicting none.", "caveats": ["By our own rule, a cell is partly crystallised if its cations' strongest Bragg peak is over half a perfect crystal's. Glassy ones have 0.15 to 0.4 of it, and some lie between.", "The hybrid's gaps of these glasses can miss those of real films by about 2 eV either way. Silica's is 9.9 eV against a measured 8.9 (Afanas'ev and Stesmans, 2000), and MgO's barriers on GaN are 2.3 eV for holes and 0.1 for electrons, against a measured 1.2 and 2.8 (Supardan and colleagues, 2019)."], "against_photoemission": "This very pair wasn't compared. In the check's ZrO₂ on GaN, the insulator's conduction edge over the channel's valence edge is 0.32 eV below one group's measured value, and the barrier for holes is 0.75 eV above one group's measured value. This design may miss by another amount.", "quench_ps": 14.1, "partly_crystallised": false, "strongest_bragg_peak_of_the_cations": 0.343, "barriers_ev": {"electrons": 1.227, "holes": 0.961}, "r2scan_gap_at_one_k_point_ev": 2.355, "largest_force_left_ev_angstrom": 0.188, "structure_from_learned_potential": {"lattice_angstrom": [[9.567, 5.524, 0.0], [-9.567, 5.524, 0.0], [0.0, 0.0, 46.711]], "sites_fractional": [["Ga", 0.998, 0.5102, 0.6016], ["Ga", 0.1685, 0.8403, 0.6003], ["Ga", 0.0022, 0.0069, 0.5989], ["Ga", 0.1723, 0.3386, 0.6022], ["Ga", 0.331, 0.6701, 0.6017], ["Ga", 0.3299, 0.1701, 0.6007], ["Ga", 0.5009, 0.5078, 0.6002], ["Ga", 0.6634, 0.839, 0.5962], ["Ga", 0.4941, 0.0045, 0.6042], ["Ga", 0.6663, 0.3406, 0.6022], ["Ga", 0.8311, 0.6713, 0.5995], ["Ga", 0.8331, 0.1712, 0.5946], ["N", 0.166, 0.6712, 0.587], ["N", 0.3344, 0.0061, 0.5866], ["N", 0.167, 0.1734, 0.5861], ["N", 0.3333, 0.5061, 0.5866], ["N", 0.4941, 0.84, 0.5876], ["N", 0.4987, 0.3377, 0.588], ["N", 0.6664, 0.6721, 0.5852], ["N", 0.8347, 0.0063, 0.5853], ["N", 0.6636, 0.1692, 0.5888], ["N", 0.8316, 0.5042, 0.5863], ["N", 0.0001, 0.8381, 0.5872], ["N", 0.002, 0.3406, 0.5892], ["Ga", 0.167, 0.6674, 0.5454], ["Ga", 0.3337, 0.0007, 0.5453], ["Ga", 0.1676, 0.1682, 0.5448], ["Ga", 0.3337, 0.5012, 0.5453], ["Ga", 0.4973, 0.8341, 0.5454], ["Ga", 0.4997, 0.3339, 0.5457], ["Ga", 0.6665, 0.6662, 0.5442], ["Ga", 0.8341, 0.0001, 0.5435], ["Ga", 0.6638, 0.1664, 0.5453], ["Ga", 0.8332, 0.5003, 0.5451], ["Ga", 0.0003, 0.8335, 0.5451], ["Ga", 0.0027, 0.3363, 0.5452], ["N", 0.0, 0.5, 0.5314], ["N", 0.1667, 0.8333, 0.5314], ["N", 0.0, 0.0, 0.5314], ["N", 0.1667, 0.3333, 0.5314], ["N", 0.3333, 0.6667, 0.5314], ["N", 0.3333, 0.1667, 0.5314], ["N", 0.5, 0.5, 0.5314], ["N", 0.6667, 0.8333, 0.5314], ["N", 0.5, 0.0, 0.5314], ["N", 0.6667, 0.3333, 0.5314], ["N", 0.8333, 0.6667, 0.5314], ["N", 0.8333, 0.1667, 0.5314], ["Ga", 0.0, 0.5, 0.4895], ["Ga", 0.1667, 0.8333, 0.4895], ["Ga", 0.0, 0.0, 0.4895], ["Ga", 0.1667, 0.3333, 0.4895], ["Ga", 0.3333, 0.6667, 0.4895], ["Ga", 0.3333, 0.1667, 0.4895], ["Ga", 0.5, 0.5, 0.4895], ["Ga", 0.6667, 0.8333, 0.4895], ["Ga", 0.5, 0.0, 0.4895], ["Ga", 0.6667, 0.3333, 0.4895], ["Ga", 0.8333, 0.6667, 0.4895], ["Ga", 0.8333, 0.1667, 0.4895], ["N", 0.1667, 0.6667, 0.4758], ["N", 0.3333, 1.0, 0.4758], ["N", 0.1667, 0.1667, 0.4758], ["N", 0.3333, 0.5, 0.4758], ["N", 0.5, 0.8333, 0.4758], ["N", 0.5, 0.3333, 0.4758], ["N", 0.6667, 0.6667, 0.4758], ["N", 0.8333, 1.0, 0.4758], ["N", 0.6667, 0.1667, 0.4758], ["N", 0.8333, 0.5, 0.4758], ["N", 0.0, 0.8333, 0.4758], ["N", 1.0, 0.3333, 0.4758], ["Ga", 0.1667, 0.6667, 0.4339], ["Ga", 0.3333, 1.0, 0.4339], ["Ga", 0.1667, 0.1667, 0.4339], ["Ga", 0.3333, 0.5, 0.4339], ["Ga", 0.5, 0.8333, 0.4339], ["Ga", 0.5, 0.3333, 0.4339], ["Ga", 0.6667, 0.6667, 0.4339], ["Ga", 0.8333, 1.0, 0.4339], ["Ga", 0.6667, 0.1667, 0.4339], ["Ga", 0.8333, 0.5, 0.4339], ["Ga", 0.0, 0.8333, 0.4339], ["Ga", 1.0, 0.3333, 0.4339], ["N", 0.0, 0.5, 0.4202], ["N", 0.1667, 0.8333, 0.4202], ["N", 0.0, 0.0, 0.4202], ["N", 0.1667, 0.3333, 0.4202], ["N", 0.3333, 0.6667, 0.4202], ["N", 0.3333, 0.1667, 0.4202], ["N", 0.5, 0.5, 0.4202], ["N", 0.6667, 0.8333, 0.4202], ["N", 0.5, 0.0, 0.4202], ["N", 0.6667, 0.3333, 0.4202], ["N", 0.8333, 0.6667, 0.4202], ["N", 0.8333, 0.1667, 0.4202], ["Ga", 0.0, 0.5, 0.3783], ["Ga", 0.1667, 0.8333, 0.3783], ["Ga", 0.0, 0.0, 0.3783], ["Ga", 0.1667, 0.3333, 0.3783], ["Ga", 0.3333, 0.6667, 0.3783], ["Ga", 0.3333, 0.1667, 0.3783], ["Ga", 0.5, 0.5, 0.3783], ["Ga", 0.6667, 0.8333, 0.3783], ["Ga", 0.5, 0.0, 0.3783], ["Ga", 0.6667, 0.3333, 0.3783], ["Ga", 0.8333, 0.6667, 0.3783], ["Ga", 0.8333, 0.1667, 0.3783], ["N", 0.1667, 0.6667, 0.3646], ["N", 0.3333, 1.0, 0.3646], ["N", 0.1667, 0.1667, 0.3646], ["N", 0.3333, 0.5, 0.3646], ["N", 0.5, 0.8333, 0.3646], ["N", 0.5, 0.3333, 0.3646], ["N", 0.6667, 0.6667, 0.3646], ["N", 0.8333, 1.0, 0.3646], ["N", 0.6667, 0.1667, 0.3646], ["N", 0.8333, 0.5, 0.3646], ["N", 0.0, 0.8333, 0.3646], ["N", 1.0, 0.3333, 0.3646], ["H", 0.3333, 1.0, 0.3427], ["H", 0.1667, 0.1667, 0.3427], ["H", 0.3333, 0.5, 0.3427], ["H", 0.5, 0.8333, 0.3427], ["H", 0.6667, 0.6667, 0.3427], ["H", 0.6667, 0.1667, 0.3427], ["H", 0.8333, 0.5, 0.3427], ["H", 0.0, 0.8333, 0.3427], ["H", 1.0, 0.3333, 0.3427], ["Ga", 0.0004, 0.4966, 0.0017], ["Ga", 0.1694, 0.8335, 0.0013], ["Ga", 0.0043, 0.0009, 0.9994], ["Ga", 0.1695, 0.3316, 0.9984], ["Ga", 0.3369, 0.6677, 0.9997], ["Ga", 0.3355, 0.1646, 0.0017], ["Ga", 0.5012, 0.4981, 0.0001], ["Ga", 0.6704, 0.8309, 0.0004], ["Ga", 0.5038, 0.9965, 0.9991], ["Ga", 0.669, 0.3311, 0.0024], ["Ga", 0.8368, 0.6645, 0.0005], ["Ga", 0.8389, 0.165, 0.9982], ["N", 0.1684, 0.6653, 0.0139], ["N", 0.338, 0.998, 0.0139], ["N", 0.1695, 0.1661, 0.0139], ["N", 0.3345, 0.4992, 0.0127], ["N", 0.5045, 0.8321, 0.014], ["N", 0.5019, 0.3319, 0.0145], ["N", 0.6681, 0.6618, 0.0139], ["N", 0.8377, 0.0008, 0.0135], ["N", 0.6704, 0.1633, 0.0129], ["N", 0.8338, 0.4978, 0.0149], ["N", 0.0028, 0.8344, 0.0141], ["N", 0.0031, 0.3312, 0.0135], ["Ga", 0.1672, 0.6665, 0.0556], ["Ga", 0.3344, 0.9997, 0.0557], ["Ga", 0.1665, 0.1666, 0.0554], ["Ga", 0.3331, 0.4997, 0.055], ["Ga", 0.5008, 0.8333, 0.0554], ["Ga", 0.5002, 0.3335, 0.056], ["Ga", 0.6668, 0.6659, 0.0555], ["Ga", 0.8342, 0.0006, 0.0551], ["Ga", 0.6674, 0.1654, 0.0552], ["Ga", 0.8335, 0.5002, 0.0562], ["Ga", 0.0003, 0.834, 0.0556], ["Ga", 0.0004, 0.3324, 0.0552], ["N", 0.0, 0.5, 0.0693], ["N", 0.1667, 0.8333, 0.0693], ["N", 0.0, 0.0, 0.0693], ["N", 0.1667, 0.3333, 0.0693], ["N", 0.3333, 0.6667, 0.0693], ["N", 0.3333, 0.1667, 0.0693], ["N", 0.5, 0.5, 0.0693], ["N", 0.6667, 0.8333, 0.0693], ["N", 0.5, 0.0, 0.0693], ["N", 0.6667, 0.3333, 0.0693], ["N", 0.8333, 0.6667, 0.0693], ["N", 0.8333, 0.1667, 0.0693], ["Ga", 0.0, 0.5, 0.1112], ["Ga", 0.1667, 0.8333, 0.1112], ["Ga", 0.0, 0.0, 0.1112], ["Ga", 0.1667, 0.3333, 0.1112], ["Ga", 0.3333, 0.6667, 0.1112], ["Ga", 0.3333, 0.1667, 0.1112], ["Ga", 0.5, 0.5, 0.1112], ["Ga", 0.6667, 0.8333, 0.1112], ["Ga", 0.5, 0.0, 0.1112], ["Ga", 0.6667, 0.3333, 0.1112], ["Ga", 0.8333, 0.6667, 0.1112], ["Ga", 0.8333, 0.1667, 0.1112], ["N", 0.1667, 0.6667, 0.1249], ["N", 0.3333, 1.0, 0.1249], ["N", 0.1667, 0.1667, 0.1249], ["N", 0.3333, 0.5, 0.1249], ["N", 0.5, 0.8333, 0.1249], ["N", 0.5, 0.3333, 0.1249], ["N", 0.6667, 0.6667, 0.1249], ["N", 0.8333, 1.0, 0.1249], ["N", 0.6667, 0.1667, 0.1249], ["N", 0.8333, 0.5, 0.1249], ["N", 0.0, 0.8333, 0.1249], ["N", 1.0, 0.3333, 0.1249], ["Ga", 0.1667, 0.6667, 0.1668], ["Ga", 0.3333, 1.0, 0.1668], ["Ga", 0.1667, 0.1667, 0.1668], ["Ga", 0.3333, 0.5, 0.1668], ["Ga", 0.5, 0.8333, 0.1668], ["Ga", 0.5, 0.3333, 0.1668], ["Ga", 0.6667, 0.6667, 0.1668], ["Ga", 0.8333, 1.0, 0.1668], ["Ga", 0.6667, 0.1667, 0.1668], ["Ga", 0.8333, 0.5, 0.1668], ["Ga", 0.0, 0.8333, 0.1668], ["Ga", 1.0, 0.3333, 0.1668], ["N", 0.0, 0.5, 0.1805], ["N", 0.1667, 0.8333, 0.1805], ["N", 0.0, 0.0, 0.1805], ["N", 0.1667, 0.3333, 0.1805], ["N", 0.3333, 0.6667, 0.1805], ["N", 0.3333, 0.1667, 0.1805], ["N", 0.5, 0.5, 0.1805], ["N", 0.6667, 0.8333, 0.1805], ["N", 0.5, 0.0, 0.1805], ["N", 0.6667, 0.3333, 0.1805], ["N", 0.8333, 0.6667, 0.1805], ["N", 0.8333, 0.1667, 0.1805], ["Ga", 0.0, 0.5, 0.2224], ["Ga", 0.1667, 0.8333, 0.2224], ["Ga", 0.0, 0.0, 0.2224], ["Ga", 0.1667, 0.3333, 0.2224], ["Ga", 0.3333, 0.6667, 0.2224], ["Ga", 0.3333, 0.1667, 0.2224], ["Ga", 0.5, 0.5, 0.2224], ["Ga", 0.6667, 0.8333, 0.2224], ["Ga", 0.5, 0.0, 0.2224], ["Ga", 0.6667, 0.3333, 0.2224], ["Ga", 0.8333, 0.6667, 0.2224], ["Ga", 0.8333, 0.1667, 0.2224], ["N", 0.1667, 0.6667, 0.2361], ["N", 0.3333, 1.0, 0.2361], ["N", 0.1667, 0.1667, 0.2361], ["N", 0.3333, 0.5, 0.2361], ["N", 0.5, 0.8333, 0.2361], ["N", 0.5, 0.3333, 0.2361], ["N", 0.6667, 0.6667, 0.2361], ["N", 0.8333, 1.0, 0.2361], ["N", 0.6667, 0.1667, 0.2361], ["N", 0.8333, 0.5, 0.2361], ["N", 0.0, 0.8333, 0.2361], ["N", 1.0, 0.3333, 0.2361], ["H", 0.3333, 1.0, 0.2579], ["H", 0.1667, 0.1667, 0.2579], ["H", 0.3333, 0.5, 0.2579], ["H", 0.5, 0.8333, 0.2579], ["H", 0.6667, 0.6667, 0.2579], ["H", 0.6667, 0.1667, 0.2579], ["H", 0.8333, 0.5, 0.2579], ["H", 0.0, 0.8333, 0.2579], ["H", 1.0, 0.3333, 0.2579], ["O", 0.8247, 0.8832, 0.6815], ["O", 0.9752, 0.2226, 0.7924], ["O", 0.5311, 0.6886, 0.6837], ["O", 0.742, 0.4323, 0.8574], ["O", 0.1595, 0.3074, 0.9597], ["O", 0.3245, 0.9278, 0.9133], ["Zr", 0.2319, 0.0275, 0.9301], ["O", 0.8391, 0.3713, 0.7948], ["O", 0.696, 0.5838, 0.6885], ["O", 0.9725, 0.3094, 0.9097], ["O", 0.6608, 0.321, 0.9617], ["O", 0.6094, 0.7453, 0.7383], ["Zr", 0.0367, 0.1867, 0.9307], ["O", 0.9995, 0.346, 0.7384], ["O", 0.1725, 0.517, 0.6878], ["Nb", 0.3316, 0.0096, 0.8234], ["Zr", 0.573, 0.9344, 0.8114], ["O", 0.9947, 0.6831, 0.6872], ["Nb", 0.404, 0.8345, 0.933], ["Nb", 0.264, 0.1796, 0.7217], ["O", 0.1908, 0.8522, 0.6397], ["O", 0.6375, 0.5117, 0.7445], ["O", 0.7253, 0.6935, 0.9075], ["Zr", 0.5655, 0.2695, 0.877], ["O", 0.9673, 0.0434, 0.8378], ["Nb", 0.6828, 0.7309, 0.6588], ["O", 0.994, 0.5507, 0.64], ["O", 0.1336, 0.8959, 0.8228], ["Zr", 0.3398, 0.5087, 0.6651], ["O", 0.4708, 0.0241, 0.6438], ["O", 0.3527, 0.1649, 0.9623], ["O", 0.2218, 0.3885, 0.8917], ["O", 0.1718, 0.8343, 0.9609], ["Zr", 0.8261, 0.6041, 0.8851], ["O", 0.1269, 0.2149, 0.7048], ["Nb", 0.9258, 0.1827, 0.8296], ["O", 0.8743, 0.6793, 0.9618], ["O", 0.7034, 0.8217, 0.9629], ["Zr", 0.9254, 0.5061, 0.8273], ["O", 0.903, 0.8563, 0.7322], ["O", 0.737, 0.3176, 0.7462], ["O", 0.642, 0.867, 0.8486], ["Zr", 0.0518, 0.8133, 0.7218], ["O", 0.3345, 0.3017, 0.7562], ["Nb", 0.5201, 0.3378, 0.9403], ["O", 0.0029, 0.0367, 0.6373], ["Zr", 0.7896, 0.4945, 0.7668], ["O", 0.3939, 0.1675, 0.697], ["O", 0.6349, 0.4374, 0.909], ["O", 0.8267, 0.7528, 0.8577], ["Nb", 0.3936, 0.3462, 0.7951], ["O", 0.3936, 0.4372, 0.7041], ["O", 0.7373, 0.1163, 0.8298], ["O", 0.6722, 0.8563, 0.635], ["Zr", 0.931, 0.8433, 0.8222], ["O", 0.2676, 0.5861, 0.8587], ["O", 0.3044, 0.1408, 0.6395], ["Nb", 0.5697, 0.5779, 0.7171], ["O", 0.1814, 0.6508, 0.918], ["O", 0.8565, 0.1773, 0.9583], ["Zr", 0.8138, 0.3058, 0.9331], ["O", 0.2119, 0.3577, 0.6404], ["O", 0.5167, 0.6128, 0.8754], ["O", 0.8465, 0.0732, 0.7342], ["O", 0.5124, 0.5522, 0.6388], ["O", 0.9755, 0.4942, 0.9625], ["Nb", 0.78, 0.9011, 0.7517], ["Nb", 0.9901, 0.0517, 0.6756], ["O", 0.6678, 0.2101, 0.9048], ["O", 0.5042, 0.9774, 0.9595], ["O", 0.3103, 0.6582, 0.6416], ["O", 0.6884, 0.0017, 0.7757], ["O", 0.0142, 0.6101, 0.8649], ["O", 0.4927, 0.4643, 0.9606], ["O", 0.9937, 0.361, 0.8493], ["Nb", 0.2968, 0.6511, 0.8202], ["O", 0.0176, 0.0048, 0.9591], ["Nb", 0.0386, 0.6643, 0.9392], ["O", 0.4667, 0.0339, 0.7969], ["Nb", 0.3292, 0.0277, 0.6654], ["O", 0.4595, 0.7289, 0.7976], ["O", 0.4079, 0.2063, 0.9111], ["Zr", 0.8249, 0.2173, 0.763], ["O", 0.3499, 0.6939, 0.961], ["O", 0.8346, 0.87, 0.7883], ["O", 0.5761, 0.4151, 0.7959], ["O", 0.8063, 0.672, 0.6389], ["Nb", 0.0064, 0.3461, 0.6997], ["Nb", 0.3618, 0.4563, 0.864], ["O", 0.8765, 0.6339, 0.8065], ["O", 0.1275, 0.0977, 0.9095], ["Zr", 0.0912, 0.4927, 0.8862], ["Zr", 0.1653, 0.6928, 0.6664], ["O", 0.3555, 0.8362, 0.8319], ["O", 0.1259, 0.9986, 0.6874], ["O", 0.9277, 0.187, 0.6746], ["O", 0.1941, 0.0153, 0.7412], ["O", 0.5296, 0.8256, 0.9072], ["O", 0.3131, 0.169, 0.8101], ["O", 0.6888, 0.3659, 0.6404], ["O", 0.3321, 0.4552, 0.8197], ["O", 0.4324, 0.0898, 0.8561], ["Zr", 0.8183, 0.5109, 0.6661], ["Zr", 0.8453, 0.8296, 0.938], ["O", 0.1243, 0.5888, 0.8055], ["O", 0.9972, 0.7766, 0.914], ["O", 0.8214, 0.9581, 0.9061], ["O", 0.4344, 0.3397, 0.8599], ["O", 0.9052, 0.5046, 0.9128], ["Nb", 0.6704, 0.814, 0.884], ["O", 0.8751, 0.3948, 0.691], ["O", 0.961, 0.6482, 0.7473], ["O", 0.2636, 0.861, 0.6928]]}, "structure_after_r2scan": {"lattice_angstrom": [[9.567, 5.524, 0.0], [-9.567, 5.524, 0.0], [0.0, 0.0, 46.711]], "sites_fractional": [["Ga", 0.9972, 0.5089, 0.6019], ["Ga", 0.1682, 0.839, 0.6008], ["Ga", 0.0022, 0.006, 0.5986], ["Ga", 0.1721, 0.3368, 0.6025], ["Ga", 0.33, 0.6681, 0.602], ["Ga", 0.3295, 0.1681, 0.6016], ["Ga", 0.5007, 0.5066, 0.6006], ["Ga", 0.6638, 0.8373, 0.5968], ["Ga", 0.4947, 0.004, 0.6037], ["Ga", 0.6656, 0.3387, 0.6021], ["Ga", 0.8307, 0.6697, 0.5998], ["Ga", 0.8334, 0.1701, 0.595], ["N", 0.1656, 0.6703, 0.5871], ["N", 0.3337, 0.0046, 0.5866], ["N", 0.1678, 0.1724, 0.5861], ["N", 0.3332, 0.505, 0.5868], ["N", 0.4944, 0.8383, 0.5878], ["N", 0.4978, 0.3363, 0.5881], ["N", 0.6663, 0.6708, 0.5853], ["N", 0.8341, 0.0048, 0.5853], ["N", 0.6642, 0.1684, 0.5883], ["N", 0.8311, 0.5031, 0.5863], ["N", 0.9998, 0.8367, 0.5873], ["N", 0.0021, 0.3397, 0.5892], ["Ga", 0.167, 0.6674, 0.5456], ["Ga", 0.3335, 0.0007, 0.5455], ["Ga", 0.1681, 0.1683, 0.545], ["Ga", 0.3337, 0.5011, 0.5455], ["Ga", 0.4973, 0.8338, 0.5456], ["Ga", 0.4992, 0.3336, 0.546], ["Ga", 0.6664, 0.666, 0.5444], ["Ga", 0.8339, 0.9999, 0.5437], ["Ga", 0.664, 0.1665, 0.5453], ["Ga", 0.8331, 0.5003, 0.5452], ["Ga", 0.0003, 0.8331, 0.5452], ["Ga", 0.0028, 0.3363, 0.5455], ["N", 0.0, 0.5, 0.5314], ["N", 0.1667, 0.8333, 0.5314], ["N", 0.0, 0.0, 0.5314], ["N", 0.1667, 0.3333, 0.5314], ["N", 0.3333, 0.6667, 0.5314], ["N", 0.3333, 0.1667, 0.5314], ["N", 0.5, 0.5, 0.5314], ["N", 0.6667, 0.8333, 0.5314], ["N", 0.5, 0.0, 0.5314], ["N", 0.6667, 0.3333, 0.5314], ["N", 0.8333, 0.6667, 0.5314], ["N", 0.8333, 0.1667, 0.5314], ["Ga", 0.0, 0.5, 0.4895], ["Ga", 0.1667, 0.8333, 0.4895], ["Ga", 0.0, 0.0, 0.4895], ["Ga", 0.1667, 0.3333, 0.4895], ["Ga", 0.3333, 0.6667, 0.4895], ["Ga", 0.3333, 0.1667, 0.4895], ["Ga", 0.5, 0.5, 0.4895], ["Ga", 0.6667, 0.8333, 0.4895], ["Ga", 0.5, 0.0, 0.4895], ["Ga", 0.6667, 0.3333, 0.4895], ["Ga", 0.8333, 0.6667, 0.4895], ["Ga", 0.8333, 0.1667, 0.4895], ["N", 0.1667, 0.6667, 0.4758], ["N", 0.3333, 1.0, 0.4758], ["N", 0.1667, 0.1667, 0.4758], ["N", 0.3333, 0.5, 0.4758], ["N", 0.5, 0.8333, 0.4758], ["N", 0.5, 0.3333, 0.4758], ["N", 0.6667, 0.6667, 0.4758], ["N", 0.8333, 1.0, 0.4758], ["N", 0.6667, 0.1667, 0.4758], ["N", 0.8333, 0.5, 0.4758], ["N", 0.0, 0.8333, 0.4758], ["N", 1.0, 0.3333, 0.4758], ["Ga", 0.1667, 0.6667, 0.4339], ["Ga", 0.3333, 1.0, 0.4339], ["Ga", 0.1667, 0.1667, 0.4339], ["Ga", 0.3333, 0.5, 0.4339], ["Ga", 0.5, 0.8333, 0.4339], ["Ga", 0.5, 0.3333, 0.4339], ["Ga", 0.6667, 0.6667, 0.4339], ["Ga", 0.8333, 1.0, 0.4339], ["Ga", 0.6667, 0.1667, 0.4339], ["Ga", 0.8333, 0.5, 0.4339], ["Ga", 0.0, 0.8333, 0.4339], ["Ga", 1.0, 0.3333, 0.4339], ["N", 0.0, 0.5, 0.4202], ["N", 0.1667, 0.8333, 0.4202], ["N", 0.0, 0.0, 0.4202], ["N", 0.1667, 0.3333, 0.4202], ["N", 0.3333, 0.6667, 0.4202], ["N", 0.3333, 0.1667, 0.4202], ["N", 0.5, 0.5, 0.4202], ["N", 0.6667, 0.8333, 0.4202], ["N", 0.5, 0.0, 0.4202], ["N", 0.6667, 0.3333, 0.4202], ["N", 0.8333, 0.6667, 0.4202], ["N", 0.8333, 0.1667, 0.4202], ["Ga", 0.0, 0.5, 0.3783], ["Ga", 0.1667, 0.8333, 0.3783], ["Ga", 0.0, 0.0, 0.3783], ["Ga", 0.1667, 0.3333, 0.3783], ["Ga", 0.3333, 0.6667, 0.3783], ["Ga", 0.3333, 0.1667, 0.3783], ["Ga", 0.5, 0.5, 0.3783], ["Ga", 0.6667, 0.8333, 0.3783], ["Ga", 0.5, 0.0, 0.3783], ["Ga", 0.6667, 0.3333, 0.3783], ["Ga", 0.8333, 0.6667, 0.3783], ["Ga", 0.8333, 0.1667, 0.3783], ["N", 0.1667, 0.6667, 0.3646], ["N", 0.3333, 1.0, 0.3646], ["N", 0.1667, 0.1667, 0.3646], ["N", 0.3333, 0.5, 0.3646], ["N", 0.5, 0.8333, 0.3646], ["N", 0.5, 0.3333, 0.3646], ["N", 0.6667, 0.6667, 0.3646], ["N", 0.8333, 1.0, 0.3646], ["N", 0.6667, 0.1667, 0.3646], ["N", 0.8333, 0.5, 0.3646], ["N", 0.0, 0.8333, 0.3646], ["N", 1.0, 0.3333, 0.3646], ["H", 0.3333, 1.0, 0.3427], ["H", 0.1667, 0.1667, 0.3427], ["H", 0.3333, 0.5, 0.3427], ["H", 0.5, 0.8333, 0.3427], ["H", 0.6667, 0.6667, 0.3427], ["H", 0.6667, 0.1667, 0.3427], ["H", 0.8333, 0.5, 0.3427], ["H", 0.0, 0.8333, 0.3427], ["H", 1.0, 0.3333, 0.3427], ["Ga", 0.9978, 0.4936, 0.0018], ["Ga", 0.1664, 0.8292, 0.0009], ["Ga", 0.0033, 0.998, 0.9996], ["Ga", 0.169, 0.3295, 0.9989], ["Ga", 0.3344, 0.6642, 0.9999], ["Ga", 0.3332, 0.1614, 0.0023], ["Ga", 0.4995, 0.4958, 0.0004], ["Ga", 0.6722, 0.8306, 0.9991], ["Ga", 0.5001, 0.992, 0.9983], ["Ga", 0.667, 0.3293, 0.0023], ["Ga", 0.8353, 0.6641, 0.0003], ["Ga", 0.8386, 0.162, 0.9982], ["N", 0.166, 0.6623, 0.0139], ["N", 0.3355, 0.9942, 0.0137], ["N", 0.1685, 0.1644, 0.0142], ["N", 0.3338, 0.4971, 0.0131], ["N", 0.5044, 0.8296, 0.0132], ["N", 0.5003, 0.3295, 0.0146], ["N", 0.6668, 0.6608, 0.0134], ["N", 0.8373, 0.9988, 0.0136], ["N", 0.6684, 0.1604, 0.0123], ["N", 0.8318, 0.4963, 0.0147], ["N", 0.0017, 0.8315, 0.0142], ["N", 0.0021, 0.3291, 0.0135], ["Ga", 0.1668, 0.6663, 0.0556], ["Ga", 0.3339, 0.9989, 0.0556], ["Ga", 0.1662, 0.1664, 0.0556], ["Ga", 0.333, 0.4995, 0.0551], ["Ga", 0.501, 0.8331, 0.055], ["Ga", 0.5, 0.3333, 0.0561], ["Ga", 0.6667, 0.6662, 0.0552], ["Ga", 0.834, 0.0002, 0.0551], ["Ga", 0.667, 0.1648, 0.0549], ["Ga", 0.8332, 0.5002, 0.0561], ["Ga", 0.0003, 0.8336, 0.0556], ["Ga", 0.0002, 0.3321, 0.0553], ["N", 0.0, 0.5, 0.0693], ["N", 0.1667, 0.8333, 0.0693], ["N", 0.0, 0.0, 0.0693], ["N", 0.1667, 0.3333, 0.0693], ["N", 0.3333, 0.6667, 0.0693], ["N", 0.3333, 0.1667, 0.0693], ["N", 0.5, 0.5, 0.0693], ["N", 0.6667, 0.8333, 0.0693], ["N", 0.5, 0.0, 0.0693], ["N", 0.6667, 0.3333, 0.0693], ["N", 0.8333, 0.6667, 0.0693], ["N", 0.8333, 0.1667, 0.0693], ["Ga", 0.0, 0.5, 0.1112], ["Ga", 0.1667, 0.8333, 0.1112], ["Ga", 0.0, 0.0, 0.1112], ["Ga", 0.1667, 0.3333, 0.1112], ["Ga", 0.3333, 0.6667, 0.1112], ["Ga", 0.3333, 0.1667, 0.1112], ["Ga", 0.5, 0.5, 0.1112], ["Ga", 0.6667, 0.8333, 0.1112], ["Ga", 0.5, 0.0, 0.1112], ["Ga", 0.6667, 0.3333, 0.1112], ["Ga", 0.8333, 0.6667, 0.1112], ["Ga", 0.8333, 0.1667, 0.1112], ["N", 0.1667, 0.6667, 0.1249], ["N", 0.3333, 1.0, 0.1249], ["N", 0.1667, 0.1667, 0.1249], ["N", 0.3333, 0.5, 0.1249], ["N", 0.5, 0.8333, 0.1249], ["N", 0.5, 0.3333, 0.1249], ["N", 0.6667, 0.6667, 0.1249], ["N", 0.8333, 1.0, 0.1249], ["N", 0.6667, 0.1667, 0.1249], ["N", 0.8333, 0.5, 0.1249], ["N", 0.0, 0.8333, 0.1249], ["N", 1.0, 0.3333, 0.1249], ["Ga", 0.1667, 0.6667, 0.1668], ["Ga", 0.3333, 1.0, 0.1668], ["Ga", 0.1667, 0.1667, 0.1668], ["Ga", 0.3333, 0.5, 0.1668], ["Ga", 0.5, 0.8333, 0.1668], ["Ga", 0.5, 0.3333, 0.1668], ["Ga", 0.6667, 0.6667, 0.1668], ["Ga", 0.8333, 1.0, 0.1668], ["Ga", 0.6667, 0.1667, 0.1668], ["Ga", 0.8333, 0.5, 0.1668], ["Ga", 0.0, 0.8333, 0.1668], ["Ga", 1.0, 0.3333, 0.1668], ["N", 0.0, 0.5, 0.1805], ["N", 0.1667, 0.8333, 0.1805], ["N", 0.0, 0.0, 0.1805], ["N", 0.1667, 0.3333, 0.1805], ["N", 0.3333, 0.6667, 0.1805], ["N", 0.3333, 0.1667, 0.1805], ["N", 0.5, 0.5, 0.1805], ["N", 0.6667, 0.8333, 0.1805], ["N", 0.5, 0.0, 0.1805], ["N", 0.6667, 0.3333, 0.1805], ["N", 0.8333, 0.6667, 0.1805], ["N", 0.8333, 0.1667, 0.1805], ["Ga", 0.0, 0.5, 0.2224], ["Ga", 0.1667, 0.8333, 0.2224], ["Ga", 0.0, 0.0, 0.2224], ["Ga", 0.1667, 0.3333, 0.2224], ["Ga", 0.3333, 0.6667, 0.2224], ["Ga", 0.3333, 0.1667, 0.2224], ["Ga", 0.5, 0.5, 0.2224], ["Ga", 0.6667, 0.8333, 0.2224], ["Ga", 0.5, 0.0, 0.2224], ["Ga", 0.6667, 0.3333, 0.2224], ["Ga", 0.8333, 0.6667, 0.2224], ["Ga", 0.8333, 0.1667, 0.2224], ["N", 0.1667, 0.6667, 0.2361], ["N", 0.3333, 1.0, 0.2361], ["N", 0.1667, 0.1667, 0.2361], ["N", 0.3333, 0.5, 0.2361], ["N", 0.5, 0.8333, 0.2361], ["N", 0.5, 0.3333, 0.2361], ["N", 0.6667, 0.6667, 0.2361], ["N", 0.8333, 1.0, 0.2361], ["N", 0.6667, 0.1667, 0.2361], ["N", 0.8333, 0.5, 0.2361], ["N", 0.0, 0.8333, 0.2361], ["N", 1.0, 0.3333, 0.2361], ["H", 0.3333, 1.0, 0.2579], ["H", 0.1667, 0.1667, 0.2579], ["H", 0.3333, 0.5, 0.2579], ["H", 0.5, 0.8333, 0.2579], ["H", 0.6667, 0.6667, 0.2579], ["H", 0.6667, 0.1667, 0.2579], ["H", 0.8333, 0.5, 0.2579], ["H", 0.0, 0.8333, 0.2579], ["H", 1.0, 0.3333, 0.2579], ["O", 0.8318, 0.8752, 0.6818], ["O", 0.9377, 0.1853, 0.7947], ["O", 0.5321, 0.6868, 0.6842], ["O", 0.7132, 0.4012, 0.8583], ["O", 0.1656, 0.3091, 0.9601], ["O", 0.3007, 0.9129, 0.9127], ["Zr", 0.2164, 0.0154, 0.9308], ["O", 0.8042, 0.3338, 0.796], ["O", 0.6924, 0.5753, 0.6889], ["O", 0.9532, 0.2957, 0.9098], ["O", 0.6511, 0.3154, 0.9616], ["O", 0.5552, 0.7113, 0.7414], ["Zr", 0.0477, 0.1985, 0.9298], ["O", 0.9724, 0.3149, 0.7386], ["O", 0.1644, 0.5058, 0.688], ["Nb", 0.2917, 0.9665, 0.8263], ["Zr", 0.5325, 0.8973, 0.8139], ["O", 0.993, 0.673, 0.689], ["Nb", 0.3752, 0.815, 0.9334], ["Nb", 0.2347, 0.1344, 0.7235], ["O", 0.1875, 0.8478, 0.64], ["O", 0.6011, 0.4783, 0.7451], ["O", 0.7046, 0.6756, 0.9106], ["Zr", 0.5353, 0.2401, 0.8773], ["O", 0.93, 0.0065, 0.8394], ["Nb", 0.6827, 0.7248, 0.6599], ["O", 0.9899, 0.5462, 0.6401], ["O", 0.0932, 0.8554, 0.8252], ["Zr", 0.3377, 0.5044, 0.6654], ["O", 0.4751, 0.0229, 0.643], ["O", 0.3462, 0.1569, 0.9627], ["O", 0.1961, 0.3368, 0.896], ["O", 0.1631, 0.82, 0.9602], ["Zr", 0.7924, 0.5774, 0.8868], ["O", 0.1194, 0.1964, 0.7063], ["Nb", 0.8896, 0.148, 0.832], ["O", 0.871, 0.6781, 0.9615], ["O", 0.718, 0.8324, 0.9619], ["Zr", 0.8873, 0.4697, 0.8283], ["O", 0.8169, 0.7812, 0.7327], ["O", 0.7036, 0.2792, 0.7468], ["O", 0.5948, 0.8174, 0.8489], ["Zr", 0.9851, 0.7691, 0.7254], ["O", 0.3, 0.2539, 0.7583], ["Nb", 0.5033, 0.3247, 0.9411], ["O", 0.0037, 0.0369, 0.6368], ["Zr", 0.7419, 0.4494, 0.7688], ["O", 0.3774, 0.1424, 0.7002], ["O", 0.6086, 0.4159, 0.908], ["O", 0.7815, 0.7142, 0.8586], ["Nb", 0.3572, 0.3038, 0.7974], ["O", 0.389, 0.4356, 0.7034], ["O", 0.7001, 0.0774, 0.8321], ["O", 0.6766, 0.8506, 0.6353], ["Zr", 0.8927, 0.8077, 0.8238], ["O", 0.2358, 0.5428, 0.8609], ["O", 0.3066, 0.1375, 0.6401], ["Nb", 0.5602, 0.57, 0.7183], ["O", 0.1601, 0.6348, 0.9178], ["O", 0.8569, 0.1709, 0.9583], ["Zr", 0.7937, 0.2846, 0.9338], ["O", 0.2089, 0.3527, 0.6407], ["O", 0.4815, 0.5684, 0.8798], ["O", 0.8183, 0.0348, 0.737], ["O", 0.5108, 0.549, 0.639], ["O", 0.9616, 0.4816, 0.9628], ["Nb", 0.7281, 0.8648, 0.7552], ["Nb", 0.993, 0.046, 0.6753], ["O", 0.64, 0.1893, 0.9067], ["O", 0.483, 0.9621, 0.9589], ["O", 0.3065, 0.6525, 0.6416], ["O", 0.6478, 0.969, 0.7773], ["O", 0.9832, 0.5836, 0.865], ["O", 0.4882, 0.4585, 0.9609], ["O", 0.9595, 0.3285, 0.8508], ["Nb", 0.2638, 0.6075, 0.8214], ["O", 0.0228, 0.0006, 0.9602], ["Nb", 0.0145, 0.6487, 0.9399], ["O", 0.4219, 0.9916, 0.7989], ["Nb", 0.3323, 0.0186, 0.6654], ["O", 0.4224, 0.6951, 0.7981], ["O", 0.3799, 0.195, 0.9112], ["Zr", 0.7981, 0.1852, 0.7636], ["O", 0.3306, 0.6761, 0.9612], ["O", 0.7992, 0.8358, 0.7897], ["O", 0.54, 0.3702, 0.7963], ["O", 0.8047, 0.6657, 0.639], ["Nb", 0.9952, 0.3362, 0.7002], ["Nb", 0.3285, 0.4161, 0.8667], ["O", 0.838, 0.5965, 0.8078], ["O", 0.0798, 0.0501, 0.9104], ["Zr", 0.0604, 0.4787, 0.8866], ["Zr", 0.1634, 0.6863, 0.6671], ["O", 0.3183, 0.7932, 0.8344], ["O", 0.1202, 0.985, 0.6875], ["O", 0.9229, 0.1774, 0.676], ["O", 0.1391, 0.9625, 0.7421], ["O", 0.496, 0.7968, 0.9078], ["O", 0.2749, 0.1267, 0.8122], ["O", 0.6859, 0.3596, 0.6403], ["O", 0.2992, 0.4204, 0.8212], ["O", 0.4028, 0.0568, 0.8575], ["Zr", 0.8127, 0.5039, 0.6662], ["Zr", 0.8508, 0.8417, 0.9341], ["O", 0.0923, 0.5496, 0.8072], ["O", 0.9711, 0.7495, 0.912], ["O", 0.7851, 0.9318, 0.9025], ["O", 0.4087, 0.3098, 0.857], ["O", 0.8811, 0.4831, 0.9138], ["Nb", 0.6325, 0.7765, 0.8851], ["O", 0.8646, 0.3848, 0.6915], ["O", 0.9137, 0.6042, 0.7491], ["O", 0.2881, 0.8558, 0.6891]]}, "definitions": "The barrier for holes is the channel's valence edge less the insulator's, and that for electrons is the insulator's conduction edge less the channel's. By our own rule, the glass's valence edge passes over one filled level for every 20 anions, which in oxides usually puts it 0.2 to 0.7 eV under the highest, and with nitrogen can put it further. Its conduction edge passes over up to as many empty levels that are spread over fewer than ten atoms.", "run_times": ["r²SCAN and HSE06 on the channel's crystal (4 atoms): 11 s on 16 vCPUs (Intel Xeon).", "melt, quench and vibrations of the glass with PET-MAD, 6 runs (104 atoms): 1,375 to 3,407 s each on 4 vCPUs (AMD EPYC).", "r²SCAN relaxation of the glass in the DFT code, 6 runs (104 atoms): 131 to 710 s each on 16 vCPUs (AMD EPYC, Intel Xeon).", "levels of the glass in the DFT code, once with HSE06 and twice with dielectric-dependent PBE0, 6 runs (104 atoms): 234 to 483 s each on 16 vCPUs (AMD EPYC, Intel Xeon).", "melt and quench of the insulator on the channel with PET-MAD, 10 runs (281 atoms): 686 to 1,755 s each on 16 vCPUs (AMD EPYC, Intel Xeon).", "r²SCAN relaxation of the stack in the DFT code, 10 runs (371 atoms): 655 to 1,370 s each on 16 vCPUs (Intel Xeon)."]}